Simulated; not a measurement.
{"formula": "La2Hf2O7", "space_group": "P2_1", "property": "piezoelectric response", "method": {"name": "r²SCAN, from the Berry phases and stresses of strained cells, the Born charges and the vibrations at Γ, at 0 K", "program": "dft", "known_error": "In our tests of r²SCAN on three crystals like wurtzite, d₃₃ was 2 to 20% from the measured one, and a soft crystal's coefficients, or those whose electrons' and atoms' parts largely cancel, can be much further off."}, "notes": ["The coefficients are the independent ones of one domain, in Voigt's notation, with x along a and y in the plane of a and b. e is for a held strain, and d for a free crystal. Both change sign in the inverted crystal.", "The values leave out spin–orbit coupling.", "The remaining notes are on the crystal's structure and ground state.", "The gap in r²SCAN is typically 20 to 30% too narrow, by our tests."], "caution": "Some of these results are doubtful; see the notes after them.", "values": {"largest_longitudinal_e_C_per_m2": 1.99, "largest_longitudinal_d_pC_per_N": null, "largest_shear_d_pC_per_N": null, "size_of_hydrostatic_d_pC_per_N": 6.5, "largest_longitudinal_g_mV_m_per_N": 83.3, "largest_thickness_coupling_k2_percent": null, "largest_shear_thickness_coupling_k2_percent": null, "largest_clamped_film_e31f_C_per_m2": null, "largest_harvesting_figure_GPa": null, "e_C_per_m2": {"e14": -0.06, "e16": -0.03, "e21": -0.87, "e22": -0.66, "e23": -0.93, "e25": 0.0, "e34": -1.93, "e36": 0.16}, "d_pC_per_N": null, "elastic_constants_GPa": {"C11": 291, "C12": 120, "C13": 75.6, "C22": 269, "C23": 70.3, "C33": 179, "C44": 23.8, "C55": 71.5, "C66": 99.6, "C15": 0.5, "C25": 0.1, "C35": -0.3, "C46": 2.9}}, "structure": {"cell": {"a": 8.038, "b": 5.726, "c": 13.765, "beta": 98.4}, "sites": [["La", "2a", 0.1425, 0, 0.069], ["La", "2a", 0.2278, 0.4459, 0.4052], ["La", "2a", 0.2815, 0.9353, 0.6204], ["La", "2a", 0.3566, 0.441, 0.9014], ["Hf", "2a", 0.0294, 0.4462, 0.6141], ["Hf", "2a", 0.0769, 0.9481, 0.8173], ["Hf", "2a", 0.4163, 0.4544, 0.1792], ["Hf", "2a", 0.4729, 0.9464, 0.3836], ["O", "2a", 0.0165, 0.1322, 0.6816], ["O", "2a", 0.0485, 0.7262, 0.5167], ["O", "2a", 0.0852, 0.2183, 0.9137], ["O", "2a", 0.1184, 0.6634, 0.7219], ["O", "2a", 0.1283, 0.7259, 0.9295], ["O", "2a", 0.1753, 0.3622, 0.1986], ["O", "2a", 0.2245, 0.0196, 0.3953], ["O", "2a", 0.2712, 0.3574, 0.5849], ["O", "2a", 0.3255, 0.0446, 0.802], ["O", "2a", 0.3774, 0.7514, 0.1067], ["O", "2a", 0.4078, 0.2444, 0.0595], ["O", "2a", 0.4293, 0.6257, 0.3206], ["O", "2a", 0.461, 0.7261, 0.5182], ["O", "2a", 0.4924, 0.6596, 0.7255]], "relaxed_in": "r²SCAN", "starting_structure": "a calculated one from the Materials Project"}, "ground_state": {"method": "r²SCAN", "program": "dft", "energy_above_hull_meV_per_atom": 40, "magnetic_order": "none"}, "notes_on_the_results": {"notes": ["Strain coefficients, for a free crystal, as calculated but too unsure to count: d₁₄ = −2.5, d₁₆ = −0.2, d₂₁ = −1.6, d₂₂ = −0.6, d₂₃ = −4.3, d₂₅ = −0.1, d₃₄ = −81.7 and d₃₆ = 3.9 pC/N.", "The longitudinal e is largest in size along (x, y, z) = (0.00, 0.62, 0.78), at −1.99 C/m². Of that, 0.00 comes from the electrons with the atoms held, and −1.99 from the atoms' shifts, to which the vibration at 40 cm⁻¹ (47% La, 36% Hf and 18% O, by kinetic energy) gives −1.46.", "The coupling k² of a plate's longitudinal thickness vibration is too unsure to count as a result, since a strain or a vibration is so soft that a small error in its stiffness would change it by more than a quarter. A shear thickness vibration's k² is too unsure to count as a result, since a small error in the forces would change it by more than a quarter.", "A clamped film's transverse coefficient e₃₁,f is too unsure to count as a result, since a small error in the forces would change it by more than a quarter.", "The strain coefficients d are too unsure to count one by one, since together they would change by more than a quarter with C₁₁, C₂₂, … C₆₆ each 1 GPa stiffer and the vibrations stiffer by their likely error. Most of that change comes from the vibrations, the lowest of which is at 40 cm⁻¹. So stiffened, the largest longitudinal d would be 21.3 pC/N and the largest shear coefficient would be 51.2 pC/N. A plate's largest voltage coefficient g is less sensitive, and is 83.3 mV m/N in size, with the field along (x, y, z) = (0.00, 0.66, 0.75). The hydrostatic coefficient, which is the polarisation that an equal pressure on all sides gives, is less sensitive, and is 6.5 pC/N in size. For a field along the polar axis, in whichever sense gives the larger result, the least of the three principal strain coefficients is 0.6 pC/N. That is no further from zero than its error of 0.8 pC/N, so its sign isn't settled.", "Those oversensitive figures came out as follows: the longitudinal k² 7.6%, the shear k² 32.8%, e₃₁,f 3.31 C/m², e₃₁,f²/ε 29.1 GPa, the largest longitudinal d 33.2 pC/N and the largest shear coefficient 81.7 pC/N.", "The remaining notes are on the crystal's structure and ground state.", "The crystal lies 40 meV per atom above another structure of this formula, one from the Materials Project in space group Fd-3m."]}, "run_times": {"this_property": ["r²SCAN DFPT Γ-point phonons, permittivity and Born charges with their ground state (44 atoms, 18 k-points, further k-points of its own for the field's response): 7.2 min on 16 vCPUs (AMD EPYC).", "r²SCAN single point with Berry-phase polarisation, 9 runs (44 atoms, 30 k-points): 27 to 47 s each on 16 vCPUs (AMD EPYC), summing to 5.4 min.", "Together these used 3.3 vCPU-hours."]}}